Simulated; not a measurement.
{"material": "amorphous Sb₁₂Te₄₉Se₃₉", "nominal_atomic_percent": {"Sb": 12.0, "Se": 39.0, "Te": 49.0}, "how_its_cells_were_made": "A learned potential (a NEP) cooled 6 melts of about 100 atoms (starting temperature 1200 K) at 0.7 K/ps, under 0.3 GPa, and another, PET-MAD, annealed them. VASP, in r²SCAN+rVV10 without spin, then relaxed each glass's atoms and volume at 0 K. The melts were cooled under a load, which was chosen to bring six trial glasses near their measured densities. So fast a quench leaves more disorder than a real glass has, and the composition may really crystallise or unmix.", "cell": "Number 2 of 6. One cell's values scatter about the glass's.", "atoms_in_the_cell": {"Sb": 12, "Se": 39, "Te": 49}, "structure": {"method": "A learned potential's quench, last relaxed in r²SCAN+rVV10 by our DFT code.", "cubic_cell_side_angstrom": 14.985, "positions_angstrom": {"Sb": [[14.66, 2.28, 9.41], [13.98, 13.87, 6.82], [0.28, 13.13, 3.26], [6.7, 2.73, 3.73], [12.01, 4.39, 10.74], [12.61, 6.12, 7.63], [4.13, 10.93, 12.76], [9.26, 6.71, 10.3], [3.55, 10.26, 1.15], [13.63, 6.04, 3.43], [6.54, 2.44, 8.84], [13.44, 2.3, 4.86]], "Se": [[14.35, 9.06, 9.86], [3.77, 0.05, 14.85], [14.2, 11.21, 1.97], [7.39, 13.64, 12.99], [5.84, 3.99, 10.83], [3.48, 8.43, 13.4], [14.79, 12.72, 9.0], [0.21, 8.12, 4.07], [1.54, 9.97, 9.82], [14.41, 4.73, 5.56], [5.58, 14.95, 5.02], [5.83, 3.93, 6.83], [4.17, 3.19, 3.07], [12.25, 2.49, 8.47], [9.01, 3.34, 8.86], [12.33, 3.3, 2.58], [12.9, 14.42, 3.61], [8.67, 5.53, 8.03], [0.83, 6.93, 14.87], [12.81, 8.47, 0.59], [8.79, 11.91, 9.1], [12.22, 6.74, 12.35], [13.38, 11.52, 13.13], [9.5, 3.6, 12.25], [5.61, 11.22, 14.83], [3.79, 7.49, 7.66], [9.01, 9.11, 6.28], [7.22, 5.2, 3.29], [2.33, 4.11, 8.17], [10.18, 4.24, 3.29], [2.67, 4.73, 12.54], [14.3, 5.29, 9.52], [7.34, 8.35, 9.68], [11.36, 7.9, 9.35], [0.48, 1.06, 6.84], [1.96, 11.19, 14.22], [3.35, 12.26, 2.79], [0.58, 12.09, 5.69], [2.05, 6.08, 6.93]], "Te": [[6.66, 8.39, 5.62], [7.92, 11.58, 2.86], [9.79, 5.79, 0.44], [4.67, 3.39, 0.58], [7.61, 14.91, 6.82], [6.19, 5.76, 0.86], [0.88, 1.92, 3.37], [8.59, 11.64, 6.53], [2.5, 2.33, 11.55], [10.51, 9.41, 0.09], [13.87, 14.59, 10.56], [5.72, 1.9, 12.29], [3.04, 14.92, 9.33], [9.15, 14.71, 2.06], [7.56, 10.0, 11.61], [3.19, 8.02, 10.08], [11.32, 11.88, 9.49], [11.28, 12.87, 5.01], [11.04, 10.76, 12.45], [3.64, 2.6, 6.59], [6.85, 9.0, 2.91], [12.47, 6.0, 14.77], [13.52, 2.57, 12.24], [9.36, 13.34, 14.52], [13.01, 13.14, 0.11], [2.36, 6.92, 3.25], [11.28, 7.21, 4.63], [7.74, 8.0, 13.54], [5.59, 13.74, 9.59], [11.43, 14.78, 9.11], [8.47, 1.14, 11.97], [0.13, 1.85, 0.71], [9.75, 0.79, 5.31], [5.34, 6.73, 12.88], [7.07, 1.5, 1.12], [10.71, 11.17, 2.8], [9.91, 3.56, 5.74], [1.3, 5.0, 1.63], [14.41, 8.41, 7.29], [4.98, 14.25, 2.03], [10.43, 3.16, 14.61], [3.41, 13.81, 5.91], [4.83, 11.22, 8.77], [12.44, 9.59, 5.57], [1.26, 14.37, 0.08], [4.63, 11.33, 5.98], [11.36, 0.14, 13.43], [1.98, 14.34, 11.81], [0.42, 5.95, 12.54]]}}, "density": {"method": "The volume that VASP's r²SCAN+rVV10 gave after the learned potential's quench.", "known_error": "It was about 4% under the measured density in 32 chalcogenide glasses and films.", "g_per_cm3": 5.33}, "thermal_conductivity": {"method": "Calculated by the harmonic theory of Allen and Feldman, in r²SCAN+rVV10 without spin, by our plane-wave PAW DFT code. That relaxed the cell's atoms again at its volume, to 0.003 eV/Å, and found its force constants by perturbation theory, at 300 eV and Γ. They were interpolated to 4×4×4 wavevectors. The long-ranged forces of the Born charges are left out in this cell, where the filled and empty levels at that k-point, which may be a defect's, lie within 0.5 eV, and the levels there are smeared by 0.05 eV. A mode's diffusivity sums its couplings to the others by the heat flux, and we gave that sum's delta function a Gaussian's standard deviation of 0.28 meV, which is four spacings of the lower half of the modes. The modes have Bose–Einstein statistics, and the structure is frozen at every temperature. Anharmonicity, the long free paths of sound waves, any electrons' heat and a film's interfaces are left out.", "known_error": "It usually reads low, and it failed its check on changes. For about 35 chalcogenide glasses and films at room temperature, it gave a median of about 0.75 of the measured value, and 0.6 to 1.15 for eight in ten. Most bulk selenides read about 0.7, as did Ge₂Sb₂Te₅, the best-measured film, while one laboratory's films and two Te-rich glasses mostly read high. It followed the changes among bulk Ge–Ga–Se glasses, but among like tellurides it did worse than assuming none. Other temperatures are unchecked, and many such glasses soften or crystallise below 600 K.", "cautions": ["Some of these results are doubtful; see the notes after them."], "at_300_k_w_per_m_k": 0.143, "along_x_y_and_z_at_300_k_w_per_m_k": [0.133, 0.142, 0.153], "by_temperature_w_per_m_k": {"100 K": 0.134, "150 K": 0.139, "200 K": 0.141, "250 K": 0.142, "300 K": 0.143, "400 K": 0.143, "500 K": 0.144, "600 K": 0.144}, "notes_on_the_results": {"cautions": ["In this cell, some interpolated modes away from Γ are imaginary, and are left out."]}}, "run_times": ["r²SCAN+rVV10 relaxation, perturbation theory and Allen–Feldman sums in our DFT code (100 atoms): 2,867 s on 16 vCPUs (AMD EPYC)."]}